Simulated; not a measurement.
{"formula": "CaP", "space_group": "P-62m", "property": "surface energy and band edges", "of": {"face": "(1 1 -2 0)", "terminations": ["Ca, with 2 Ca at 0.29 Å and 6 P at 1.46 Å beneath it as cut", "2 Ca, with Ca at 0.27 Å and 6 P at 1.36 Å beneath it as cut"]}, "method": {"name": "r²SCAN on a slab, with HSE06 for the band edges that are marked so", "program": "dft", "known_error": "In our tests on ten faces, ionisation energies were on average 0.4 eV off in HSE06 and 0.8 in r²SCAN, and up to 1.1 and 1.7 too low (MgO), and seven faces' affinities 0.3 and 0.4 eV off on average, and up to 0.9 and 1.2; the surface energy is untested."}, "notes": ["Those differ slightly, which adds to the error of any difference between the runs, and can by itself fail a check.", "The cut breaks 15.8 Ca–P (2.89 to 3.00 Å) bonds per nm², for the two new faces together.", "The slab's two sides differ, so its energy and stress are their means, and any pair of numbers is in the order of the terminations.", "The slab is bare and stoichiometric. A learned potential (PET-OMat) chose its cut and starting positions, from which r²SCAN relaxed it, with its middle held. A reconstruction may have been missed."], "caution": "Some of these results are doubtful; see the notes after them.", "structure": {"cell": {"a": 7.638, "c": 5.724}, "sites": [["Ca", "3f", 0.3083, 0, 0], ["Ca", "3g", 0.6428, 0, 0.5], ["P", "2e", 0, 0, 0.3042], ["P", "4h", "1/3", "2/3", 0.2007]], "relaxed_in": "r²SCAN", "starting_structure": "a calculated one from the Materials Project", "slab": {"atoms": 60, "thickness_A": 19.1, "surface_cell": {"a": 5.72, "b": 13.23, "gamma": 90.0}}}, "values": {"mean_surface_energy_J_per_m2": 0.83, "ionisation_energy_eV": [1.73, 2.08], "electron_affinity_eV": [1.12, 1.47], "ionisation_energy_hse06_eV": [1.91, 2.26], "electron_affinity_hse06_eV": [0.9, 1.25], "mean_tensile_surface_stress_averaged_over_directions_N_per_m": 0.2, "outer_atoms_move_out_from_slab_middle_A": [{"Ca": -0.27}, {"Ca": -0.35}]}, "ground_state": {"method": "r²SCAN", "program": "dft", "energy_above_hull_meV_per_atom": 0, "magnetic_order": "none"}, "notes_on_the_results": {"notes": ["The ionisation energy lies outside the usual range, so it may be wrong.", "The remaining notes are on the crystal's structure and ground state.", "At its size, the gap in r²SCAN is typically 20 to 40% too narrow, by our tests, and can be under half the real one."]}, "run_times": {"this_property": ["The learned potential PET-OMat, first guess at the structure, which DFT may not use (12 atoms): 8 s on 4 vCPUs (AMD EPYC).", "The learned potential PET-OMat, screening and relaxations of candidate slabs, 3 runs (at most 128 atoms): from 33 s (1 face) to 2.8 min (12 faces) on 16 vCPUs (Intel Xeon), summing to 4.0 min.", "r²SCAN single point, 2 runs (60 atoms, cell with vacuum): 2.0 min (15 k-points) and 5.0 min (50 k-points) on 16 vCPUs (AMD EPYC).", "r²SCAN single point, 9 runs: from 13 s (12 atoms, 135 k-points) to 3.4 min (12 atoms, 720 k-points) on 4 vCPUs (AMD EPYC), summing to 8.0 min.", "r²SCAN single point, 11 runs: from 34 s (36 atoms, 20 k-points, cell with vacuum) to 6.9 min (120 atoms, 24 k-points, cell with vacuum) on 16 vCPUs (AMD EPYC), summing to 22 min.", "r²SCAN relaxation in a fixed cell, 2 runs (cell with vacuum): 61 s (24 atoms, 12 k-points, 6 steps) and 2.4 min (36 atoms, 8 k-points, 5 steps) on 4 vCPUs (Intel Xeon).", "r²SCAN relaxation in a fixed cell, 4 runs (cell with vacuum): from 36 s (36 atoms, 12 k-points, 5 steps) to 3.2 min (120 atoms, 6 k-points, 5 steps) on 16 vCPUs (AMD EPYC), summing to 6.5 min.", "r²SCAN single point with band energies, 3 runs (cell with vacuum): from 72 s (60 atoms, 15 k-points, bands at 18 k-points) to 5.3 min (120 atoms, 6 k-points, bands at 14 k-points) on 16 vCPUs (AMD EPYC), summing to 7.8 min.", "r²SCAN single point with band energies (12 atoms, 80 k-points, bands at 1 k-point): 12 s on 4 vCPUs (AMD EPYC).", "HSE06 single point with band energies (12 atoms, 80 k-points, bands at 2 k-points): 29 s on 16 vCPUs (AMD EPYC).", "HSE06 single point, 2 runs (cell with vacuum): 3.7 min (24 atoms, 9 k-points) and 10 min (36 atoms, 6 k-points) on 16 vCPUs (AMD EPYC).", "HSE06 single point (72 atoms, 4 k-points, cell with vacuum): 41 min on 32 vCPUs (AMD EPYC).", "Together these used 39 vCPU-hours.", "These runs were for 4 cuts of its faces together."]}}